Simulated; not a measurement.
{"material": "amorphous GeZnO₃ on 4H-SiC", "family": "amorphous insulators on GaN and silicon carbide", "design": {"channel": "4H-SiC", "host": "Ge", "guest": "Zn", "share": 0.5, "nitrogen": 0}, "what": "one cell of amorphous GeZnO₃", "formula": "Zn25Ge25O75", "method": "Quenched from the melt with the learned potential PET-MAD, which also gave the vibrations, and relaxed with its cell in r²SCAN (our DFT code). The gap with vibrations is from one snapshot, so its difference from the gap at rest is noisy. A gap is at Γ. It passes over one filled level for every 20 anions, and up to as many empty ones that are spread over fewer than ten atoms. The optical permittivity is from r²SCAN in VASP.", "check_against_measurements": {"summary": "Barriers for holes were compared with 18 photoemission values from three groups, mostly of simple oxides on GaN. A change of insulator within one group's values was 0.63 eV off, against 1.03 eV for predicting no change, but among the metal oxides alone it was hardly better than predicting no change. Barriers for electrons failed the same check (1.6 eV off, no better than no change), and oxynitrides, the interface's own dipole and the other properties are unchecked.", "properties": {"barrier for holes": {"bar": "missed, with an error in a change of 0.63 eV, where 0.5 was allowed and predicting no change gives 1.03", "least_change_taken_as_resolved": "0.65 eV"}}, "failed": {"barrier for electrons": "an error in a change of 1.63 eV, against a bar of 0.50 and 1.60 for predicting no change"}}, "known_limit": "Against 12 measured cases on GaN and SiC, ten of this method's conduction edges were within about 0.8 eV, as often high as low. MgO's was about 3 eV too low, and that of an oxide of Al and Ti 1.5 eV too high. So a change in the barrier for electrons between insulators was no better than predicting none.", "caveats": ["By our own rule, a cell is partly crystallised if its cations' strongest Bragg peak is over half a perfect crystal's. Glassy ones have 0.15 to 0.4 of it, and some lie between.", "The hybrid's gaps of these glasses can miss those of real films by about 2 eV either way. Silica's is 9.9 eV against a measured 8.9 (Afanas'ev and Stesmans, 2000), and MgO's barriers on GaN are 2.3 eV for holes and 0.1 for electrons, against a measured 1.2 and 2.8 (Supardan and colleagues, 2019)."], "quench_ps": 15.3, "partly_crystallised": false, "density_g_cm3": 4.445, "optical_permittivity_zz": 3.153, "gap_ev": {"r2scan": 2.301, "hse06": 3.575, "dielectric_dependent_pbe0": 5.002, "dielectric_dependent_pbe0_with_vibrations": 4.93}, "cations": {"Ge": {"anions_around": 4.04, "median_bond_angstrom": 1.759}, "Zn": {"anions_around": 4.04, "median_bond_angstrom": 1.97}}, "largest_force_left_ev_angstrom": 0.053, "structure_from_learned_potential": {"lattice_angstrom": [[12.04, 0.0, 0.0], [0.0, 12.04, 0.0], [0.0, 0.0, 12.04]], "sites_fractional": [["O", 0.8528, 0.3376, 0.0102], ["O", 0.4415, 0.5264, 0.3128], ["Zn", 0.7378, 0.8391, 0.8488], ["O", 0.7718, 0.8425, 0.2167], ["Zn", 0.176, 0.3229, 0.696], ["O", 0.2942, 0.6623, 0.1759], ["O", 0.0336, 0.2547, 0.7061], ["Ge", 0.3601, 0.236, 0.5237], ["Ge", 0.9396, 0.6416, 0.6781], ["O", 0.0708, 0.2483, 0.0044], ["O", 0.8305, 0.667, 0.7757], ["O", 0.3175, 0.6943, 0.4186], ["Zn", 0.9347, 0.0812, 0.3152], ["Ge", 0.9338, 0.5823, 0.2847], ["O", 0.617, 0.3712, 0.9831], ["Ge", 0.1584, 0.987, 0.8462], ["O", 0.8514, 0.5896, 0.5604], ["Zn", 0.305, 0.4512, 0.9075], ["O", 0.3998, 0.0618, 0.2587], ["Ge", 0.0727, 0.5355, 0.8306], ["O", 0.6509, 0.0776, 0.2244], ["O", 0.9487, 0.7667, 0.5998], ["O", 0.9074, 0.1753, 0.1793], ["Ge", 0.9168, 0.8231, 0.2328], ["O", 0.4516, 0.1288, 0.5502], ["O", 0.2427, 0.9595, 0.1175], ["Ge", 0.3816, 0.6807, 0.5507], ["O", 0.234, 0.632, 0.9309], ["O", 0.7421, 0.7675, 0.9989], ["O", 0.3593, 0.2947, 0.9049], ["O", 0.3073, 0.7209, 0.6617], ["Ge", 0.5323, 0.0786, 0.6608], ["Zn", 0.5125, 0.0165, 0.167], ["O", 0.0608, 0.9785, 0.9634], ["O", 0.5952, 0.9389, 0.0589], ["O", 0.8718, 0.5979, 0.1538], ["Ge", 0.3222, 0.1677, 0.9613], ["Zn", 0.6748, 0.3295, 0.3402], ["O", 0.6627, 0.4635, 0.4243], ["O", 0.321, 0.3097, 0.6446], ["Ge", 0.9636, 0.2801, 0.0919], ["O", 0.7093, 0.3142, 0.191], ["Zn", 0.6185, 0.592, 0.3139], ["Zn", 0.7796, 0.0996, 0.7625], ["O", 0.5042, 0.1462, 0.7852], ["O", 0.0712, 0.6678, 0.7621], ["Zn", 0.0393, 0.2088, 0.8612], ["O", 0.0118, 0.3843, 0.1804], ["Zn", 0.9596, 0.8953, 0.6928], ["O", 0.25, 0.8799, 0.8677], ["Ge", 0.7385, 0.2881, 0.935], ["O", 0.0791, 0.5571, 0.2887], ["Ge", 0.2765, 0.0827, 0.1912], ["Zn", 0.5766, 0.0567, 0.9188], ["O", 0.6304, 0.5352, 0.156], ["O", 0.3867, 0.3111, 0.4016], ["O", 0.6727, 0.1103, 0.6282], ["O", 0.877, 0.4762, 0.3649], ["O", 0.673, 0.5711, 0.9073], ["O", 0.9043, 0.1178, 0.8712], ["O", 0.7655, 0.2877, 0.7924], ["Zn", 0.8924, 0.3516, 0.7064], ["Ge", 0.3834, 0.6633, 0.2915], ["O", 0.0098, 0.529, 0.9569], ["O", 0.0166, 0.1338, 0.451], ["O", 0.42, 0.767, 0.0032], ["Ge", 0.5891, 0.8273, 0.6389], ["Zn", 0.2375, 0.7312, 0.7994], ["O", 0.6493, 0.5379, 0.6658], ["O", 0.8985, 0.8733, 0.8426], ["O", 0.4193, 0.0571, 0.9795], ["Zn", 0.3526, 0.9063, 0.9978], ["Zn", 0.9884, 0.647, 0.0465], ["O", 0.5873, 0.9647, 0.4273], ["Ge", 0.606, 0.3938, 0.1293], ["Ge", 0.7258, 0.8845, 0.0835], ["Ge", 0.9156, 0.9867, 0.93], ["O", 0.5118, 0.7537, 0.5393], ["O", 0.6871, 0.9858, 0.8297], ["O", 0.4832, 0.339, 0.189], ["O", 0.2785, 0.1936, 0.0962], ["Zn", 0.5324, 0.5024, 0.9215], ["O", 0.9945, 0.9435, 0.2547], ["O", 0.121, 0.3369, 0.3894], ["Ge", 0.7951, 0.4775, 0.487], ["Zn", 0.4402, 0.2909, 0.7628], ["O", 0.5045, 0.9374, 0.6772], ["Ge", 0.1203, 0.4184, 0.2684], ["Zn", 0.7321, 0.6186, 0.0604], ["O", 0.886, 0.0347, 0.6483], ["O", 0.7039, 0.6981, 0.3941], ["O", 0.1804, 0.4404, 0.8075], ["Zn", 0.82, 0.7408, 0.4904], ["O", 0.6881, 0.1638, 0.9879], ["O", 0.0915, 0.993, 0.7195], ["O", 0.9988, 0.785, 0.1145], ["O", 0.4553, 0.4651, 0.7849], ["O", 0.6462, 0.2044, 0.4233], ["O", 0.4288, 0.5409, 0.5565], ["O", 0.257, 0.4114, 0.2189], ["O", 0.2153, 0.1223, 0.8649], ["Ge", 0.3864, 0.3948, 0.2831], ["Ge", 0.3395, 0.6541, 0.0335], ["Ge", 0.6936, 0.6223, 0.7749], ["O", 0.9311, 0.7221, 0.3401], ["Zn", 0.018, 0.116, 0.6143], ["O", 0.8036, 0.0336, 0.3961], ["O", 0.9724, 0.4944, 0.7212], ["O", 0.5391, 0.3366, 0.6209], ["O", 0.1619, 0.1237, 0.2735], ["O", 0.2337, 0.1642, 0.5031], ["O", 0.4055, 0.5221, 0.0148], ["O", 0.7235, 0.847, 0.5895], ["Ge", 0.5156, 0.476, 0.6504], ["Ge", 0.6637, 0.0701, 0.3676], ["O", 0.8108, 0.355, 0.5653], ["O", 0.6159, 0.749, 0.7643], ["Ge", 0.1379, 0.1917, 0.3993], ["Zn", 0.7544, 0.1562, 0.1349], ["Zn", 0.0914, 0.9211, 0.1203], ["Zn", 0.7726, 0.9943, 0.5479], ["Zn", 0.597, 0.8148, 0.3844], ["Zn", 0.6744, 0.2651, 0.5746], ["O", 0.8359, 0.9798, 0.052], ["O", 0.5091, 0.7309, 0.2761]]}, "structure_after_r2scan": {"lattice_angstrom": [[11.878, 0.224, 0.028], [0.224, 12.287, -0.045], [0.028, -0.045, 11.907]], "sites_fractional": [["O", 0.8526, 0.3302, 0.0033], ["O", 0.4305, 0.5324, 0.3209], ["Zn", 0.7594, 0.8287, 0.8384], ["O", 0.779, 0.846, 0.2145], ["Zn", 0.1722, 0.3166, 0.7003], ["O", 0.2816, 0.6699, 0.1887], ["O", 0.0302, 0.2506, 0.7013], ["Ge", 0.3594, 0.2413, 0.5263], ["Ge", 0.9327, 0.6357, 0.6751], ["O", 0.0742, 0.2484, 0.9946], ["O", 0.82, 0.6718, 0.7724], ["O", 0.3058, 0.701, 0.4322], ["Zn", 0.9383, 0.0815, 0.3121], ["Ge", 0.937, 0.5868, 0.2817], ["O", 0.6175, 0.3752, 0.9854], ["Ge", 0.166, 0.9881, 0.8427], ["O", 0.8424, 0.5858, 0.5594], ["Zn", 0.3032, 0.4354, 0.912], ["O", 0.4033, 0.0651, 0.2607], ["Ge", 0.0593, 0.5245, 0.8314], ["O", 0.6478, 0.0888, 0.2196], ["O", 0.9482, 0.7567, 0.5969], ["O", 0.9147, 0.1706, 0.1713], ["Ge", 0.9259, 0.8234, 0.2332], ["O", 0.4505, 0.1317, 0.552], ["O", 0.2496, 0.9597, 0.1197], ["Ge", 0.3746, 0.6849, 0.563], ["O", 0.196, 0.6613, 0.9626], ["O", 0.7538, 0.7666, 0.9936], ["O", 0.3632, 0.2864, 0.9079], ["O", 0.2994, 0.7237, 0.6777], ["Ge", 0.535, 0.0792, 0.6596], ["Zn", 0.5146, 0.0233, 0.1594], ["O", 0.0678, 0.9869, 0.9629], ["O", 0.6006, 0.9368, 0.0571], ["O", 0.8846, 0.6085, 0.1481], ["Ge", 0.3257, 0.161, 0.9589], ["Zn", 0.6444, 0.3302, 0.3415], ["O", 0.6575, 0.4697, 0.4179], ["O", 0.3206, 0.312, 0.6503], ["Ge", 0.9664, 0.2766, 0.0876], ["O", 0.7228, 0.3184, 0.1985], ["Zn", 0.6166, 0.5987, 0.3122], ["Zn", 0.7839, 0.0807, 0.7514], ["O", 0.5126, 0.1458, 0.7872], ["O", 0.0643, 0.6537, 0.762], ["Zn", 0.0307, 0.2039, 0.856], ["O", 0.0136, 0.3794, 0.1753], ["Zn", 0.9745, 0.8865, 0.6829], ["O", 0.255, 0.8781, 0.8677], ["Ge", 0.7353, 0.2855, 0.9288], ["O", 0.0835, 0.5525, 0.2838], ["Ge", 0.2777, 0.0818, 0.1923], ["Zn", 0.5863, 0.0505, 0.917], ["O", 0.6367, 0.541, 0.1529], ["O", 0.39, 0.3183, 0.4074], ["O", 0.6765, 0.1072, 0.624], ["O", 0.8804, 0.4833, 0.3606], ["O", 0.6666, 0.5755, 0.9126], ["O", 0.9021, 0.1107, 0.8615], ["O", 0.7598, 0.2914, 0.7853], ["Zn", 0.8861, 0.3498, 0.7001], ["Ge", 0.373, 0.6684, 0.3037], ["O", 0.9982, 0.5286, 0.9602], ["O", 0.0132, 0.1409, 0.45], ["O", 0.4145, 0.7562, 0.0074], ["Ge", 0.5835, 0.8274, 0.6425], ["Zn", 0.2185, 0.7295, 0.8125], ["O", 0.6431, 0.538, 0.671], ["O", 0.9201, 0.8691, 0.839], ["O", 0.4253, 0.0502, 0.9794], ["Zn", 0.3609, 0.9012, 0.9966], ["Zn", 0.0264, 0.6519, 0.0436], ["O", 0.5929, 0.9682, 0.4244], ["Ge", 0.6232, 0.4011, 0.1323], ["Ge", 0.7348, 0.8821, 0.078], ["Ge", 0.9224, 0.9837, 0.9254], ["O", 0.5028, 0.757, 0.5442], ["O", 0.6985, 0.9734, 0.8282], ["O", 0.5043, 0.3516, 0.2103], ["O", 0.2784, 0.1884, 0.0946], ["Zn", 0.5251, 0.5122, 0.9336], ["O", 0.0, 0.9413, 0.2593], ["O", 0.1217, 0.3385, 0.388], ["Ge", 0.792, 0.4763, 0.4793], ["Zn", 0.4483, 0.2905, 0.766], ["O", 0.5027, 0.9434, 0.6769], ["Ge", 0.1208, 0.4146, 0.264], ["Zn", 0.7471, 0.6202, 0.0571], ["O", 0.8912, 0.018, 0.6341], ["O", 0.7023, 0.7037, 0.3884], ["O", 0.177, 0.4361, 0.8123], ["Zn", 0.8188, 0.7364, 0.4874], ["O", 0.6873, 0.1653, 0.9846], ["O", 0.0983, 0.9911, 0.7142], ["O", 0.0121, 0.7882, 0.1142], ["O", 0.4535, 0.4616, 0.7946], ["O", 0.6346, 0.2057, 0.4249], ["O", 0.4217, 0.5461, 0.5668], ["O", 0.261, 0.4048, 0.2145], ["O", 0.2244, 0.1183, 0.857], ["Ge", 0.387, 0.4019, 0.2892], ["Ge", 0.3212, 0.6594, 0.044], ["Ge", 0.6825, 0.6248, 0.7786], ["O", 0.9371, 0.723, 0.3409], ["Zn", 0.0165, 0.1095, 0.6119], ["O", 0.8033, 0.042, 0.3916], ["O", 0.9607, 0.4889, 0.7214], ["O", 0.5391, 0.3401, 0.6221], ["O", 0.1594, 0.1254, 0.2736], ["O", 0.234, 0.1717, 0.504], ["O", 0.3835, 0.5269, 0.0132], ["O", 0.7195, 0.843, 0.5909], ["Ge", 0.5107, 0.4761, 0.6576], ["Ge", 0.6605, 0.0763, 0.3639], ["O", 0.8089, 0.3544, 0.5553], ["O", 0.604, 0.7505, 0.768], ["Ge", 0.1352, 0.196, 0.3999], ["Zn", 0.757, 0.1609, 0.1339], ["Zn", 0.0983, 0.9214, 0.121], ["Zn", 0.7706, 0.9817, 0.5368], ["Zn", 0.5916, 0.8202, 0.382], ["Zn", 0.6769, 0.2627, 0.575], ["O", 0.8413, 0.9774, 0.0479], ["O", 0.4997, 0.7305, 0.284]]}, "run_times": ["r²SCAN and HSE06 on the channel's crystal in our DFT code (8 atoms): 8 s on 16 vCPUs (Intel Xeon).", "melt, quench and vibrations of the glass with PET-MAD, 6 runs (125 atoms): 2,520 to 3,848 s each on 4 vCPUs (AMD EPYC).", "r²SCAN relaxation of the glass in our DFT code, 6 runs (125 atoms): 154 to 912 s each on 16 vCPUs (AMD EPYC, Intel Xeon).", "levels of the glass in our DFT code, once with HSE06 and twice with dielectric-dependent PBE0, 6 runs (125 atoms): 476 to 1,098 s each on 16 vCPUs (AMD EPYC, Intel Xeon).", "melt and quench of the insulator on the channel with PET-MAD, 10 runs (295 atoms): 1,031 to 1,804 s each on 16 vCPUs (AMD EPYC, Intel Xeon).", "r²SCAN relaxation of the stack in our DFT code, 10 runs (391 atoms): 221 to 898 s each on 16 vCPUs (AMD EPYC, Intel Xeon)."]}